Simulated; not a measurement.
{"formula": "Sr2Fe2Ge2C", "space_group": "C2/m", "property": "Bader charges", "method": {"name": "r²SCAN, with Bader's analysis of the density", "program": "our DFT code", "known_error": "In our tests on over 100 crystals, our DFT code's and VASP's mean charges of an element differed by 0.01 e in the median, and by about 0.3 e at most, in perchlorates, where our DFT code's match a calculation with all the electrons."}, "notes": ["A Bader charge is not an oxidation state: in a salt it's usually smaller, and in an alloy it also counts how the atoms share the space.", "Our own script averages the atoms' charges, and gives any maximum of the density on a bond between two like atoms of a non-metal or metalloid to those atoms.", "Electrons between the atoms, as in an electride, count as an atom's unless the density has a maximum there.", "The remaining notes are on the crystal's structure and ground state.", "r²SCAN puts the magnetic metals Cr, Fe and Co too low in energy beside many of their compounds, so one that has been made can seem unstable, most of all where that element is among its competing phases.", "r²SCAN can give a metal moments that are too large, or that the real one lacks, and can choose the wrong order."], "structure": {"cell": {"a": 11.362, "b": 4.176, "c": 7.376, "beta": 127.9}, "sites": [["Sr", "4i", 0.4419, 0, 0.6988], ["Fe", "4i", 0.1844, 0, 0.0801], ["Ge", "4i", 0.188, 0, 0.7553], ["C", "2a", 0, 0, 0]], "relaxed_in": "r²SCAN", "starting_structure": "a calculated one from the Alexandria database"}, "values": {"mean_charges_e": {"Sr": 1.39, "Fe": 0.21, "Ge": -0.94, "C": -1.31}, "mean_basin_volumes_Å3": {"Sr": 18.9, "Fe": 14.8, "Ge": 27.4, "C": 16.0}}, "ground_state": {"method": "r²SCAN", "program": "our DFT code", "energy_above_hull_meV_per_atom": 149, "magnetic_order": "antiferromagnetic"}, "run_times": {"this_property": ["Our DFT code, r²SCAN single point with Bader charges (7 atoms, 768 k-points, spin-polarised): 58 s on 16 vCPUs (AMD EPYC)."]}}